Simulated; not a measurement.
{"title": "A matched pair for the selective deposition of Ru: RuO₄, with nPrCOOH as the inhibitor, on TiN(100) and on Si₃N₄", "precursor": "RuO₄ [ruthenium tetroxide]", "inhibitor": "nPrCOOH [butanoic acid]", "co-reactant": "H₂ [hydrogen]", "series": ["Selective deposition: RuO₄ [ruthenium tetroxide], after each inhibitor, on two surfaces. The first is bare TiN(100), and the second is amorphous Si₃N₄ with 4.3 NH₂ and 4.3 NH per nm²"], "method": "Plane-wave PAW DFT, on periodic slabs. Learned potentials quenched any glass and proposed the poses and paths, and r²SCAN+rVV10 refined the lowest, so it gives the structures, bond lengths and charges. The other functionals' energies are single points on those structures, with hybrids only where the slab has a gap. A lower pose or path may exist, and only a few sorts of first reaction were searched. On a layer those were up to three sorts at what is left of the surface, and one attack on the inhibitor.", "known_errors": "Such calculations failed our test of whether they predict a measured selectivity. A kinetic rule, which we fixed beforehand, turned their energies into a call of growth on one surface, on the other, or with no selectivity. It was right for 22 of 50 published cases (44%), where always saying “no selectivity” is right for 25. Of the 25 selective cases it got 6 and had 3 backwards, and it called 9 of the other 25 selective. Where all the functionals agreed it was right for 19 of 38. On 24 further cases it got 11, as does that same guess. This tests the slabs, the energies and that rule together, and says nothing of any one energy's accuracy. The simpler comparisons of rates that are given here weren't tested themselves, and neither they nor the methods' agreement should be read as a forecast of whether or where a film grows. Each surface is one small, ideal patch, which is taken to stay as it is. A rate is that of the most reactive site that was found, however scarce, so a face with few such sites can seem as reactive as one with many. Steps, grain boundaries, dirt, later reactions, the precursor's decomposition in the gas and the growth of nuclei are left out, so a ratio of first steps' rates isn't a film's selectivity. This method's transition states missed our check against measurements: r²SCAN+rVV10 put 18 of 19, mostly of small molecules on silicon and metals, lower against the gas than experiments do, and was off by 0.38 eV on average (76% of their mean size, or 3.7 decades in a rate at 250 °C), and rev-vdW-DF2 by 0.30 eV (59%). A second check judged r²SCAN+rVV10's mean errors by pass marks that we fixed beforehand. Its measurements are mostly of small molecules, and its desorptions mostly of weakly bound ones, near 200 K. The 55 free-energy barriers to desorption from metals were 22% off, mostly too high, which passes, but is no better than guessing one value for all (rev-vdW-DF2 was 30% off, mostly too low, and misses). Without Au and Ag r²SCAN+rVV10's error is 32%, which would miss. The 31 on bare oxides and graphite were 18% off, which passes (rev-vdW-DF2 was 29% off, and misses). The 20 prefactors of desorption were 1.5 decades off, mostly too high, which only just passes, but is no better than guessing one value for all. The 16 free-energy barriers to a first reaction on metals were 26% off, mostly too low, which misses (rev-vdW-DF2 was 26% off, mostly too low, and misses). The 14 free-energy barriers to a layer's decomposition on metals were 51% off, mostly too high, which misses, and is no better than guessing one value for all (rev-vdW-DF2 was 50% off, and misses). The worst was four times too high, in a perfect layer that left its fragments no free site, and 3 more layers gave no value. The 10 chances that a precursor reacts at a collision were 4.2 decades off, too high in 8, which misses, and is no better than guessing one value for all (rev-vdW-DF2 was 4.0 decades off, too high in 8, and misses). About half of those references are our estimates from the dose that saturates a face, whereas the calculation is for its best site. The 12 chances that H₂ or CH₄ reacts at a collision with a metal were 1.6 decades off, too high in 12, which passes (rev-vdW-DF2 was 1.0 decades off, too high in 10, and passes). The 43 full layers' densities were 27% off, which misses. On metals the outcome was right for 42 of 43 molecules that react on heating, and 18 of 27 that leave whole, which misses. Another 5 of its slowest cases hadn't ended. No rate was checked for a precursor of Mo, Ru or Hf, on a native oxide, or for any precursor on a layer. The Si₃N₄ slab isn't in its lowest form. The values here count from the slab as it was prepared, unless they say otherwise.", "definitions": "Energies are electronic ones, in eV, with no zero-point term. A binding energy, a top and a reaction energy count from the surface and the molecule apart, and are negative where they lie lower. A reaction's top is its highest saddle, or what stands in for one, and its products may lie higher still. Its barrier is that top above the whole molecule's bound state, as it's given. No barrier was searched between that state and the gas or a path's start, so the desorption barrier is taken as the binding's size. A reaction's values are those of the site where its path was followed, and its product may lie lower at another. A table of the fastest reaction's rates takes each method's own fastest at each temperature. But on a layer each reaction's way in from the gas was followed too, and gives the top where it's the harder step. A layer's loss counts from the intact layer, with any co-reactant apart. It's that of one of the better-held molecules, so a weaker one may go sooner, and the last ones later. A method that has no value for it is given r²SCAN+rVV10's in the fates. Those and the uptakes are a freshly dosed layer's, before any co-reactant. A star marks what is bound to the surface, and ·H a molecule or ligand that has taken up a hydrogen.", "rates": {"about": "Rates are by transition-state theory, from each named method's energies on r²SCAN+rVV10's structures, with a value for each temperature. The spread is the range of the methods' logarithms. rev-vdW-DF2 and optB88-vdW are close kin, so their agreement shows little. Gases are ideal, with their translation, rigid rotation, symmetry number and spin. Calculated vibrations are r²SCAN+rVV10's harmonic ones, of the whole molecule and of the surface's light atoms that it engages. A small imaginary one counts as real, and any under 50 cm⁻¹ is raised to that. Estimated vibrations come from a rule of ours, which turns a gas's rigid motions into soft vibrations and is fitted to calculated ones, so their prefactors are only typical ones. On 919 calculated states, most of them outside that fit, it misses the free energy's thermal part by 12% on average (about 13-fold in a rate at 280 °C), and by far more with bulky ligands, so it's shifted to match a like calculated state where there is one. Every site is taken to cover 0.2 nm², to match the calculated one, to ignore its neighbours and to trap each molecule that strikes it while it's empty. Desorption follows from that by detailed balance. “At once” marks a constant over kT/h, about 10¹³ s⁻¹, where this theory fails and no spread is given. A reaction's rate is how fast an unreacted site is converted for good, if that were its only reaction. A product can fall back until its by-product leaves, or until a further step uses it up, which is assumed to take a second. Only the time that a site spends unreacted is counted, so a rate can exceed that step's. A layer's group that leaves as a molecule counts as lost only once it's in the gas. An H atom that splits off an arriving molecule on a metal is assumed not to return. The rate includes the wait for a molecule, so it can't exceed the collisions, and methods that all reach that limit may still differ on the barrier. Tunnelling, other conformers and a weakly bound molecule's free gliding are left out, so the spread isn't the whole error. These are single steps on an ideal face, and not rates of growth.", "celsius": [150, 250, 350], "pressures_Pa": {"precursor": 10, "inhibitor": 100, "co-reactant": 100}}, "surfaces": {"TiN(100)": {"is": "bare TiN(100)", "work_function_eV": {"r²SCAN+rVV10": 2.79}}, "Si₃N₄": {"is": "amorphous Si₃N₄ with 4.3 NH₂ and 4.3 NH per nm²", "note": "This is one patch of 1.2 nm² of one glass, whose sites differ from each other and from other patches'. Its top has tetrahedra that share an edge, which may be unusually reactive.", "slab's_band_edges_from_the_vacuum_eV": {"r²SCAN+rVV10": {"highest_filled": -4.53, "lowest_empty": -0.76}, "HSE06-D3(BJ)": {"highest_filled": -5.15, "lowest_empty": -0.75}}}}, "precursor_on_the_clean_surfaces": {"TiN(100)": {"cell": "1.16 nm², 104 atoms before the gas, 3×3 k-points and 540 eV", "doubts": ["Some of these results are doubtful; see the notes after them."], "whole_molecule": {"held_by": "4 bonds between its O and the face's Ti and 1 bond between its Ru and the face's N", "shortest_distances_Å": {"its O to the face's Ti": 1.73, "its Ru to the face's N": 1.98}, "its_most_stretched_bond": "Ru–O, by 22%", "bader_charge_of_the_bound_molecule_e": -2.63, "binding_energy_eV": {"r²SCAN+rVV10": -8.75, "rev-vdW-DF2": -7.29, "optB88-vdW": -7.72, "spread": "1.46 eV (17%)"}, "vibrations": "calculated", "desorption": {"log10_rate_constant_per_second": {"r²SCAN+rVV10": [-85.8, -66.1, -52.7], "rev-vdW-DF2": [-68.4, -51.9, -40.8], "optB88-vdW": [-73.5, -56.1, -44.3], "spread": [17.4, 14.2, 11.9]}}}, "fastest_reaction_by_r²SCAN+rVV10_at_250_C": {"equation": "RuO₄ → RuO₂* + O* + O*, in which further bonds part too", "doubts": ["Some of these results are doubtful; see the notes after them."], "sort": "scission of its Ru–O bond", "lengths_at_its_top_Å": {"Ru–O, parting": 2.93}, "bader_charge_of_the_gas's_atoms_at_its_end_e": -3.13, "barrier_eV": {"r²SCAN+rVV10": 1.77, "rev-vdW-DF2": 1.67, "optB88-vdW": 1.65, "spread": "0.12 eV (7%)"}, "top_eV": {"r²SCAN+rVV10": -6.99, "rev-vdW-DF2": -5.62, "optB88-vdW": -6.07, "spread": "1.37 eV (20%)"}, "reaction_energy_eV": {"r²SCAN+rVV10": -7.85, "rev-vdW-DF2": -6.43, "optB88-vdW": -6.95, "spread": "1.42 eV (18%)"}, "vibrations": "calculated", "notes_on_the_results": {"doubts": ["By r²SCAN+rVV10 at 250 °C its product mostly falls back, so its rate rests on the assumed further step, and would be higher if that is quicker.", "One of its bonds parts where no saddle was located, so its saddle is that of another stage.", "Bonds other than its own changed too, and the energies include that."]}}, "notes_on_the_results": {"doubts": ["The bound molecule has a bond far longer than in the gas (Ru–O, by 22%), so it's only loosely called whole."]}}, "Si₃N₄": {"cell": "1.16 nm², 105 atoms before the gas, 1×1 k-points and 540 eV", "doubts": ["Some of these results are doubtful; see the notes after them."], "whole_molecule": {"held_by": "2 bonds between its O and the face's Si and 2 bonds between its Ru and the face's N", "shortest_distances_Å": {"its O to the face's Si": 1.71, "its Ru to the face's N": 2.25}, "its_most_stretched_bond": "Ru–O, by 12%", "bader_charge_of_the_bound_molecule_e": -1.37, "binding_energy_eV": {"r²SCAN+rVV10": -1.02, "rev-vdW-DF2": -0.7, "optB88-vdW": -0.89, "HSE06-D3(BJ)": -0.78, "spread": "0.32 eV (31%)"}, "vibrations": "calculated", "desorption": {"log10_rate_constant_per_second": {"r²SCAN+rVV10": [6.9, 9.0, 10.4], "rev-vdW-DF2": [10.8, 12.2, 13.1], "optB88-vdW": [8.5, 10.3, 11.5], "HSE06-D3(BJ)": [9.8, 11.4, 12.4], "spread": [3.9, 3.2, 2.7]}}}, "fastest_reaction_by_r²SCAN+rVV10_at_250_C": {"equation": "RuO₄ → RuO₄*, with new covalent bonds", "doubts": ["Some of these results are doubtful; see the notes after them."], "sort": "a reaction in which the face's Si–N bond parts", "lengths_at_its_top_Å": {"Si–N, parting": 2.58, "O–N, forming": 2.94, "O–Si, forming": 3.66}, "bader_charge_of_the_gas's_atoms_at_its_end_e": -1.26, "barrier_eV": {"r²SCAN+rVV10": 1.43, "rev-vdW-DF2": 1.03, "optB88-vdW": 1.08, "HSE06-D3(BJ)": 1.33, "spread": "0.40 eV (28%)"}, "top_eV": {"r²SCAN+rVV10": 0.4, "rev-vdW-DF2": 0.33, "optB88-vdW": 0.19, "HSE06-D3(BJ)": 0.55, "spread": "0.36 eV (90%)"}, "reaction_energy_eV": {"r²SCAN+rVV10": -1.44, "rev-vdW-DF2": -0.91, "optB88-vdW": -1.12, "HSE06-D3(BJ)": -1.99, "spread": "1.08 eV (75%)"}, "vibrations": "calculated and estimated", "notes_on_the_results": {"doubts": ["Its top has no imaginary vibration among the atoms that were moved, so it's very flat, or needs more of the face to move.", "Its reaction energy is that of a lower form of the product, to which no way was calculated."]}}, "other_reactions": [{"equation": "N–H* + RuO₄ → N–RuO₃(OH)*", "doubts": ["Some of these results are doubtful; see the notes after them."], "r²SCAN+rVV10": {"reaction_energy_eV": -0.33}, "notes_on_the_results": {"doubts": ["At 250 °C its product mostly falls back.", "The total spin changes on its way, and that crossing wasn't calculated.", "A path with a saddle 0.94 eV lower was passed over, for its poorer product or its other stages."]}}], "notes_on_the_results": {"doubts": ["In r²SCAN+rVV10 both the bound molecule and the face have gained spin, so an electron has probably moved between them, and the binding includes that.", "D3's coefficients for Ru switch near these structures, by a step of about 0.11 eV for each such atom, so HSE06-D3(BJ)'s values are less sure.", "The program warned of the electronic state or energy of the bound molecule (changed order)."]}}}, "inhibitor_on_the_clean_surfaces": {"TiN(100)": {"cell": "1.16 nm², 104 atoms before the gas, 3×3 k-points and 540 eV", "whole_molecule": {"held_by": "1 bond between its O and the face's Ti and 1 hydrogen bond between its H and the face's N", "shortest_distances_Å": {"its O to the face's Ti": 2.18, "its H to the face's N": 1.58}, "its_most_stretched_bond": "O–H, by 9%", "bader_charge_of_the_bound_molecule_e": -0.14, "binding_energy_eV": {"r²SCAN+rVV10": -1.34, "rev-vdW-DF2": -1.14, "optB88-vdW": -1.27, "spread": "0.20 eV (15%)"}, "vibrations": "calculated", "desorption": {"log10_prefactor_per_second_at_250_C": 18.0, "log10_rate_constant_per_second": {"r²SCAN+rVV10": [2.4, 5.4, 7.4], "rev-vdW-DF2": [4.9, 7.4, 9.1], "optB88-vdW": [3.3, 6.2, 8.1], "spread": [2.5, 2.0, 1.7]}}}, "fastest_reaction_by_r²SCAN+rVV10_at_250_C": {"equation": "nPrCOOH → C₄H₇O₂* + H*, by O–H scission, with the H going to the face's N", "doubts": ["Some of these results are doubtful; see the notes after them."], "sort": "scission of its O–H bond at the face's N", "lengths_at_its_top_Å": {"O–H, parting": 1.13, "H–N, forming": 1.41}, "bader_charge_of_the_gas's_atoms_at_its_end_e": -0.41, "barrier_eV": {"r²SCAN+rVV10": 0.02, "rev-vdW-DF2": 0.02, "optB88-vdW": 0.04, "spread": "0.02 eV"}, "top_eV": {"r²SCAN+rVV10": -1.32, "rev-vdW-DF2": -1.11, "optB88-vdW": -1.23, "spread": "0.21 eV (16%)"}, "vibrations": "calculated", "notes_on_the_results": {"doubts": ["By r²SCAN+rVV10 at 250 °C its H could return within a second, so its rate holds only if that H is carried off."]}}, "log10_rate_of_the_fastest_reaction_per_site_per_second": {"r²SCAN+rVV10": [5.4, 5.4, 5.4], "rev-vdW-DF2": [5.4, 5.4, 5.4], "optB88-vdW": [5.4, 5.4, 5.4], "spread": [0.0, 0.0, 0.0]}}, "Si₃N₄": {"cell": "1.16 nm², 105 atoms before the gas, 1×1 k-points and 540 eV", "whole_molecule": {"held_by": "1 hydrogen bond between its H and the face's N and 2 hydrogen bonds between its O and the face's H", "shortest_distances_Å": {"its H to the face's N": 1.56, "its O to the face's H": 1.89}, "its_most_stretched_bond": "O–H, by 8%", "bader_charge_of_the_bound_molecule_e": -0.11, "binding_energy_eV": {"r²SCAN+rVV10": -1.13, "rev-vdW-DF2": -1.03, "optB88-vdW": -1.18, "HSE06-D3(BJ)": -1.19, "ωB97M-V": -1.08, "spread": "0.16 eV (14%)"}, "vibrations": "calculated", "desorption": {"log10_prefactor_per_second_at_250_C": 18.2, "log10_rate_constant_per_second": {"r²SCAN+rVV10": [5.6, 8.0, 9.6], "rev-vdW-DF2": [6.8, 9.0, 10.4], "optB88-vdW": [4.9, 7.5, 9.2], "HSE06-D3(BJ)": [4.8, 7.4, 9.1], "ωB97M-V": [6.1, 8.5, 10.0], "spread": [2.0, 1.6, 1.3]}}}, "fastest_reaction_by_r²SCAN+rVV10_at_250_C": {"equation": "NH₂* + nPrCOOH → C₄H₇O₂* + NH₃", "sort": "condensation of its O–H with the face's N–H group", "lengths_at_its_top_Å": {"O–H, parting": 2.08, "H–N, forming": 1.02, "Si–O, forming": 1.74}, "barrier_eV": {"r²SCAN+rVV10": 0.89, "rev-vdW-DF2": 0.9, "optB88-vdW": 0.88, "HSE06-D3(BJ)": 1.0, "ωB97M-V": 0.87, "spread": "0.13 eV (15%)"}, "top_eV": {"r²SCAN+rVV10": -0.23, "rev-vdW-DF2": -0.13, "optB88-vdW": -0.3, "HSE06-D3(BJ)": -0.19, "ωB97M-V": -0.21, "spread": "0.17 eV (74%)"}, "desorption_barrier_of_the_by_product_eV": {"r²SCAN+rVV10": 0.24, "rev-vdW-DF2": 0.18, "optB88-vdW": 0.22, "HSE06-D3(BJ)": 0.23, "ωB97M-V": 0.24, "spread": "0.06 eV (25%)"}, "vibrations": "calculated", "log10_prefactor_per_second_at_250_C": 13.1}, "log10_rate_of_the_fastest_reaction_per_site_per_second": {"r²SCAN+rVV10": [1.5, 1.4, 1.2], "rev-vdW-DF2": [0.4, 0.3, 0.3], "optB88-vdW": [1.9, 2.1, 1.8], "HSE06-D3(BJ)": [0.5, 1.0, 0.8], "ωB97M-V": [1.4, 1.2, 1.0], "spread": [1.5, 1.8, 1.5]}, "other_reactions": [{"equation": "nPrCOOH → C₄H₇O₂* + H*, by O–H scission, opening one of the face's Si–N bonds", "notes_on_the_results": {"doubts": ["At 250 °C its product mostly falls back."]}}]}}, "inhibitor_layers": {"TiN(100)": {"form": "a layer of C₄H₇O₂ from nPrCOOH, held by O–Ti bonds (nPrCOOH → C₄H₇O₂* + ½ H₂)", "doubts": ["Some of these results are doubtful; see the notes after them."], "molecules_in_the_cell": 10, "molecules_per_nm2": 5.6, "height_Å": 6.8, "bonds_to_the_face": {"O–Ti": {"for_each_molecule": 2.0, "mean_Å": 2.05}}, "share_of_the_face_hidden_from_above": 0.98, "widest_opening_from_above_Å": 0.8, "widest_opening_with_one_missing_Å": 0.8, "energy_of_adding_the_first_eV": {"r²SCAN+rVV10": -2.63, "rev-vdW-DF2": -2.3, "optB88-vdW": -2.51, "spread": "0.33 eV (13%)"}, "loss_by_heat": {"equation": "C₄H₇O₂* → C₄H₇O* + O*", "doubts": ["An acid's layer on a metal may also decompose by C–H scission, which wasn't searched, and so may go far sooner than this.", "Some of these results are doubtful; see the notes after them."], "top_eV": {"r²SCAN+rVV10": 2.35, "rev-vdW-DF2": 2.39, "optB88-vdW": 2.28, "spread": "0.11 eV (5%)"}, "reaction_energy_eV": {"r²SCAN+rVV10": 2.12, "rev-vdW-DF2": 2.2, "optB88-vdW": 2.06, "spread": "0.14 eV (7%)"}, "vibrations": "calculated and estimated", "log10_rate_of_crossing_its_top_per_molecule_per_second": {"r²SCAN+rVV10": [-14.1, -8.8, -5.3], "rev-vdW-DF2": [-14.6, -9.3, -5.6], "optB88-vdW": [-13.3, -8.2, -4.8], "spread": [1.3, 1.1, 0.8]}, "notes_on_the_results": {"doubts": ["By r²SCAN+rVV10 at 250 °C its product mostly falls back, so its rate of crossing is an upper limit on its decomposing by this path.", "In C₄H₇O₂* → C₄H₇O* + O* nothing was followed to the gas. Its products lie where the path ended, which may be far above their lowest places. So the molecule may decompose nearly as fast as it crosses that top.", "The layer is crowded, in that its weakest molecule gains 0.4 eV less than a lone one in r²SCAN+rVV10. Any one molecule's loss can relieve that, so a fast loss may only thin the layer."]}}, "notes_on_the_results": {"doubts": ["The program warned of the cell with 1 molecule (density in vacuum).", "The program warned of the cell with 2 molecules (density in vacuum).", "The program warned of the cell with 3 molecules (density in vacuum).", "The program warned of the cell with 4 molecules (density in vacuum).", "The program warned of the cell with 6 molecules (density in vacuum).", "The program warned of the cell with 7 molecules (density in vacuum).", "The program warned of the cell with 8 molecules (density in vacuum).", "The program warned of the cell with 9 molecules (density in vacuum).", "The program warned of the cell with 10 molecules (density in vacuum).", "The program warned of the cell with 11 molecules (density in vacuum)."]}}, "Si₃N₄": {"form": "a layer of C₄H₇O₂ from nPrCOOH, held by O–Si bonds, in place of some of the face's NH₂ (nPrCOOH + NH₂* → C₄H₇O₂* + NH₃)", "molecules_in_the_cell": 5, "molecules_per_nm2": 4.3, "height_Å": 4.5, "bonds_to_the_face": {"O–Si": {"for_each_molecule": 1.0, "mean_Å": 1.67}}, "hydrogen_bonds": {"the face's N–H to its O": {"for_each_molecule": 0.6, "mean_Å": 2.08}}, "share_of_the_face_hidden_from_above": 0.94, "widest_opening_from_above_Å": 1.7, "widest_opening_with_one_missing_Å": 3.1, "face's_protons_left_in_the_cell": {"N–H": 5}, "energy_of_adding_the_first_eV": {"r²SCAN+rVV10": -0.9, "rev-vdW-DF2": -0.82, "optB88-vdW": -0.98, "HSE06-D3(BJ)": -0.88, "ωB97M-V": -0.96, "spread": "0.16 eV (18%)"}, "loss_by_heat": {"equation": "C₄H₇O₂* + H* → C₃H₈ + CO₂*", "doubts": ["Some of these results are doubtful; see the notes after them."], "top_eV": {"r²SCAN+rVV10": 3.61, "rev-vdW-DF2": 3.42, "optB88-vdW": 3.51, "HSE06-D3(BJ)": 3.77, "ωB97M-V": 4.01, "spread": "0.59 eV (16%)"}, "reaction_energy_with_the_by_product_in_the_gas_eV": {"r²SCAN+rVV10": 0.63, "rev-vdW-DF2": 0.49, "optB88-vdW": 0.7, "HSE06-D3(BJ)": 0.58, "ωB97M-V": 0.76, "spread": "0.27 eV (43%)"}, "vibrations": "calculated", "log10_rate_per_molecule_per_second": {"r²SCAN+rVV10": [-28.3, -20.3, -14.9], "rev-vdW-DF2": [-25.9, -18.4, -13.3], "optB88-vdW": [-27.0, -19.3, -14.1], "HSE06-D3(BJ)": [-30.1, -21.8, -16.2], "ωB97M-V": [-33.0, -24.2, -18.1], "spread": [7.1, 5.8, 4.8]}, "notes_on_the_results": {"doubts": ["The layer is crowded, in that its weakest molecule gains 0.3 eV less than a lone one in r²SCAN+rVV10. Any one molecule's loss can relieve that, so a fast loss may only thin the layer."]}}, "loss_by_H₂": {"equation": "C₄H₇O₂* + H₂ → nPrCOOH + H*", "doubts": ["Some of these results are doubtful; see the notes after them."], "top_eV": {"r²SCAN+rVV10": 1.78, "rev-vdW-DF2": 1.72, "optB88-vdW": 1.83, "HSE06-D3(BJ)": 1.74, "ωB97M-V": 2.04, "spread": "0.32 eV (18%)"}, "reaction_energy_with_the_by_product_in_the_gas_eV": {"r²SCAN+rVV10": 1.23, "rev-vdW-DF2": 1.07, "optB88-vdW": 1.37, "HSE06-D3(BJ)": 1.02, "ωB97M-V": 1.34, "spread": "0.35 eV (28%)"}, "vibrations": "calculated", "log10_rate_per_molecule_per_second": {"r²SCAN+rVV10": [-18.7, -14.5, -11.7], "rev-vdW-DF2": [-18.0, -13.9, -11.2], "optB88-vdW": [-19.2, -14.9, -12.0], "HSE06-D3(BJ)": [-18.1, -14.0, -11.3], "ωB97M-V": [-21.7, -17.0, -13.7], "spread": [3.7, 3.1, 2.5]}, "notes_on_the_results": {"doubts": ["The layer is crowded, in that its weakest molecule gains 0.3 eV less than a lone one in r²SCAN+rVV10. Any one molecule's loss can relieve that, so a fast loss may only thin the layer."]}}}}, "precursor_on_a_full_layer": {"TiN(100)": {"cell": "1.78 nm², with 290 atoms in the slab and its layer, 2×2 k-points and a cutoff of 540 eV", "doubts": ["Some of these results are doubtful; see the notes after them."], "not_searched": ["The products of scission of its Ru–O bond didn't keep their bonds as DFT relaxed them."], "whole_molecule": {"held_by": "the charge that it has traded with the surface, with no bond or hydrogen bond, going by distances", "shortest_distances_Å": {"its O to an inhibitor's H": 2.24}, "height_of_its_Ru_above_the_undisturbed_layer's_highest_heavy_atom_Å": 0.6, "bader_charge_of_the_bound_molecule_e": -0.67, "binding_energy_eV": {"r²SCAN+rVV10": -1.28, "rev-vdW-DF2": -0.98, "optB88-vdW": -1.21, "spread": "0.30 eV (23%)"}, "vibrations": "estimated", "desorption": {"log10_prefactor_per_second_at_250_C": 15.4, "log10_rate_constant_per_second": {"r²SCAN+rVV10": [1.5, 4.2, 6.0], "rev-vdW-DF2": [5.0, 7.0, 8.4], "optB88-vdW": [2.3, 4.8, 6.5], "spread": [3.5, 2.8, 2.4]}}}, "fastest_reaction_by_r²SCAN+rVV10_at_250_C": {"equation": "[C₄H₆O₂]H* + RuO₄ → [C₄H₆O₂]ORuO₂(OH)*, where the inhibitor's group is in square brackets", "doubts": ["Some of these results are doubtful; see the notes after them."], "sort": "an attack at a C–H bond of the inhibitor's, whose carbon is bonded to C", "lengths_at_its_top_Å": {"C–H, parting": 2.07, "H–O, forming": 0.99, "C–O, forming": 2.14}, "barrier_eV": {"r²SCAN+rVV10": 1.38, "rev-vdW-DF2": 1.48, "optB88-vdW": 1.48, "spread": "0.10 eV (7%)"}, "top_eV": {"r²SCAN+rVV10": 0.1, "rev-vdW-DF2": 0.5, "optB88-vdW": 0.27, "spread": "0.40 eV (400%)"}, "reaction_energy_eV": {"r²SCAN+rVV10": -1.35, "rev-vdW-DF2": -0.74, "optB88-vdW": -0.96, "spread": "0.61 eV (45%)"}, "vibrations": "estimated", "log10_prefactor_per_second_at_250_C": 10.8, "notes_on_the_results": {"doubts": ["Its saddle wasn't followed down to the reactants and the products."]}}, "note_on_the_rates": "They take the molecule to wait as the bound ion, whose coverage isn't known. An empty site's rate, which is an upper limit, has a log10 of -2.0 at 250 °C in r²SCAN+rVV10.", "log10_rate_of_the_fastest_reaction_per_site_per_second": {"r²SCAN+rVV10": [-5.1, -2.4, -2.9], "rev-vdW-DF2": [-7.1, -6.8, -7.8], "optB88-vdW": [-6.4, -4.7, -6.0], "spread": [2.0, 4.4, 4.9]}, "notes_on_the_results": {"doubts": ["The bound precursor is partly or wholly an ion, with no bond to the face or the layer. Such ions repel, so this binding holds only for about one to a cell, and doesn't show that they would fill the sites. No hybrid checked that transfer of charge, which semilocal functionals tend to overstate."]}}, "Si₃N₄": {"cell": "1.16 nm², with 155 atoms in the slab and its layer, 1×1 k-points and a cutoff of 540 eV", "doubts": ["Some of these results are doubtful; see the notes after them."], "not_searched": ["The clean face's reaction N–H* + RuO₄ → N–RuO₃(OH)* wasn't searched here."], "whole_molecule": {"held_by": "no bond or hydrogen bond, going by distances", "shortest_distances_Å": {"its Ru to an inhibitor's O": 3.2}, "height_of_its_Ru_above_the_undisturbed_layer's_highest_heavy_atom_Å": -0.9, "bader_charge_of_the_bound_molecule_e": -0.11, "binding_energy_eV": {"r²SCAN+rVV10": -0.59, "rev-vdW-DF2": -0.45, "optB88-vdW": -0.65, "HSE06-D3(BJ)": -0.54, "spread": "0.20 eV (34%)"}, "vibrations": "estimated", "desorption": {"log10_prefactor_per_second_at_250_C": 15.4, "log10_rate_constant_per_second": {"r²SCAN+rVV10": [9.7, 10.8, 11.5], "rev-vdW-DF2": [11.4, 12.2, 12.7], "optB88-vdW": [9.0, 10.2, 11.1], "HSE06-D3(BJ)": [10.2, 11.3, 11.9], "spread": [2.4, 2.0, 1.6]}}}, "fastest_reaction_by_r²SCAN+rVV10_at_250_C": {"equation": "[C₄H₆O₂]H* + RuO₄ → [C₄H₆O₂]ORuO₂(OH)*, where the inhibitor's group is in square brackets", "sort": "an attack at a C–H bond of the inhibitor's, whose carbon is bonded to C", "lengths_at_its_top_Å": {"C–H, parting": 1.44, "H–O, forming": 1.15, "C–O, forming": 2.52}, "barrier_eV": {"r²SCAN+rVV10": 1.22, "rev-vdW-DF2": 1.15, "optB88-vdW": 1.24, "HSE06-D3(BJ)": 1.09, "spread": "0.15 eV (12%)"}, "top_eV": {"r²SCAN+rVV10": 0.62, "rev-vdW-DF2": 0.7, "optB88-vdW": 0.59, "HSE06-D3(BJ)": 0.55, "spread": "0.15 eV (24%)"}, "reaction_energy_eV": {"r²SCAN+rVV10": -1.27, "rev-vdW-DF2": -0.98, "optB88-vdW": -1.09, "HSE06-D3(BJ)": -2.05, "spread": "1.07 eV (84%)"}, "vibrations": "calculated and estimated", "log10_prefactor_per_second_at_250_C": 12.4}, "log10_rate_of_the_fastest_reaction_per_site_per_second": {"r²SCAN+rVV10": [-5.7, -4.5, -3.6], "rev-vdW-DF2": [-6.6, -5.1, -4.3], "optB88-vdW": [-5.3, -4.1, -3.4], "HSE06-D3(BJ)": [-4.8, -3.7, -2.9], "spread": [1.8, 1.4, 1.4]}, "notes_on_the_results": {"doubts": ["D3's coefficients for Ru switch near these structures, by a step of about 0.12 eV for each such atom, so HSE06-D3(BJ)'s values are less sure."]}}}, "precursor_on_a_layer_with_one_molecule_missing": {"TiN(100)": {"cell": "1.78 nm², with 277 atoms in the slab and its layer, 2×2 k-points and a cutoff of 540 eV", "whole_molecule": {"held_by": "bonding of its O to the face's Ti and bonding of its Ru to an inhibitor's O", "shortest_distances_Å": {"its O to the face's Ti": 1.77}, "height_of_its_Ru_above_the_undisturbed_layer's_highest_heavy_atom_Å": -3.8, "bader_charge_of_the_bound_molecule_e": -1.93, "binding_energy_eV": {"r²SCAN+rVV10": -5.36, "rev-vdW-DF2": -4.13, "optB88-vdW": -4.59, "spread": "1.23 eV (23%)"}, "vibrations": "estimated", "desorption": {"log10_prefactor_per_second_at_250_C": 17.8, "log10_rate_constant_per_second": {"r²SCAN+rVV10": [-45.7, -33.6, -25.3], "rev-vdW-DF2": [-31.1, -21.8, -15.4], "optB88-vdW": [-36.6, -26.2, -19.1], "spread": [14.6, 11.8, 9.9]}}}, "reactions": "No further reaction was searched, since in the learned potential the precursor reacts freely with the face itself. The products of scission of its Ru–O bond didn't keep their bonds as DFT relaxed them."}, "Si₃N₄": {"cell": "1.16 nm², with 145 atoms in the slab and its layer, 1×1 k-points and a cutoff of 540 eV", "not_searched": ["The clean face's reaction N–H* + RuO₄ → N–RuO₃(OH)* wasn't searched here."], "whole_molecule": {"held_by": "no bond or hydrogen bond, going by distances", "shortest_distances_Å": {"its O to an inhibitor's H": 2.32}, "height_of_its_Ru_above_the_undisturbed_layer's_highest_heavy_atom_Å": -0.9, "bader_charge_of_the_bound_molecule_e": -0.2, "binding_energy_eV": {"r²SCAN+rVV10": -0.51, "rev-vdW-DF2": -0.39, "optB88-vdW": -0.55, "HSE06-D3(BJ)": -0.38, "spread": "0.17 eV (33%)"}, "vibrations": "estimated", "desorption": {"log10_prefactor_per_second_at_250_C": 15.4, "log10_rate_constant_per_second": {"r²SCAN+rVV10": [10.7, 11.6, 12.2], "rev-vdW-DF2": [12.0, 12.7, "at once"], "optB88-vdW": [10.2, 11.2, 11.9], "HSE06-D3(BJ)": [12.1, 12.8, "at once"], "spread": [1.9, 1.6, null]}}}, "fastest_reaction_by_r²SCAN+rVV10_at_250_C": {"equation": "[C₄H₆O₂]H* + RuO₄ → [C₄H₆O₂]ORuO₂(OH)*, where the inhibitor's group is in square brackets", "sort": "an attack at a C–H bond of the inhibitor's, whose carbon is bonded to C", "lengths_at_its_top_Å": {"C–H, parting": 1.47, "H–O, forming": 1.12, "C–O, forming": 2.51}, "barrier_eV": {"r²SCAN+rVV10": 1.13, "rev-vdW-DF2": 1.07, "optB88-vdW": 1.12, "HSE06-D3(BJ)": 0.95, "spread": "0.18 eV (16%)"}, "vibrations": "calculated and estimated", "log10_prefactor_per_second_at_250_C": 12.3}, "log10_rate_of_the_fastest_reaction_per_site_per_second": {"r²SCAN+rVV10": [-6.0, -4.7, -4.0], "rev-vdW-DF2": [-6.7, -5.4, -6.1], "optB88-vdW": [-5.4, -4.3, -5.1], "HSE06-D3(BJ)": [-5.3, -4.1, -3.3], "spread": [1.4, 1.3, 2.8]}}}, "comparison": {"about": "These are calculated steps on ideal slabs, and no forecast of whether or where a film grows, even where the methods agree. A rule that we built on such steps called 22 of 50 published cases of selective deposition rightly (44%), where always saying “no selectivity” gets 25. What follows comes from the same states as the rates above. The precursor's uptake is how often an empty site gains it for at least a second. Where the bound molecule stays that long, every collision is assumed to count, less any that a calculated saddle before that state turns back. Otherwise it's the collisions times the chance of its likeliest reaction that leaves its central atom there. It has a range where a product can fall back or carry that atom off, or where the whole molecule, if it ignored its neighbours, would fill most sites but leaves within a second, as the further step that uses that state up takes a second or no time. Where r²SCAN+rVV10 has a by-product leave within that second, its calculated exit is the further step, and gives no range. By our own criterion the inhibitor stays where a lone molecule takes the layer's form within 100 s at 100 Pa, and then can't return to the gas within a second. A form that loses an H to a metal, or an acidic one to a bare metallic nitride's N or a metal's adsorbed O (whose hop to the metal is assumed), stays instead unless it's over 0.2 eV uphill in free energy, with that H adsorbed or gone as H₂ at 0.1 Pa, and always where we lack the H's energy. The layer is then taken to be complete, unless heat removes one of its molecules, or takes one over the top of a scission on a metal (other than a β hydrogen's), within a second, which may only thin it, and the precursor then has no rate. Nor has it where a form that wouldn't last crosses such a top, or loses one of two fragments other than H, sooner than it returns to the gas. Otherwise, where no form stays the surface is taken to be clean, though a few molecules may still break there, and where only another form does, whose layer wasn't calculated, the precursor has no rate. A layer is full by our own cut-off on what a further molecule gains, and a missing molecule's site is as it was before the inhibitor came. Further bonds, cross-links and reactions of a molecule's leftover ligands are left out, and only a few sorts of loss were searched. A form that has given off a by-product is assumed not to return, though on a hydroxylated oxide it might, by taking a neighbouring OH's proton.", "the_inhibitor's_fate": {"TiN(100)": {"note": "These leave out a possible way of decomposing, which wasn't searched.", "r²SCAN+rVV10": ["stays", "stays", "stays"], "rev-vdW-DF2": ["stays", "stays", "stays"], "optB88-vdW": ["stays", "stays", "stays"]}, "Si₃N₄": {"r²SCAN+rVV10": ["stays", "stays", "stays"], "rev-vdW-DF2": ["stays", "stays", "stays"], "optB88-vdW": ["stays", "stays", "stays"], "HSE06-D3(BJ)": ["stays", "stays", "stays"], "ωB97M-V": ["stays", "stays", "stays"]}}, "log10_of_the_precursor's_uptake_on_TiN(100)_over_that_on_Si₃N₄": {"without the inhibitor": {"r²SCAN+rVV10": ["7.5 to 10.4", "6.9 to 9.2", "6.4 to 8.4"], "rev-vdW-DF2": [9.5, 9.0, "7.8 to 10.1"], "optB88-vdW": [7.9, 7.3, "6.7 to 8.4"], "spread": [2.5, 2.1, 1.7]}}, "at_250_C": {"the inhibitor": "By r²SCAN+rVV10, on TiN(100) the inhibitor stays, and on Si₃N₄ it stays. On TiN(100) the layer's form lasts only if the H that it loses is carried off. On TiN(100) the layer may decompose far sooner than calculated, by a scission that wasn't searched. On TiN(100) no rate is given for the layer's loss by H₂.", "without the inhibitor": "By r²SCAN+rVV10, on TiN(100) the precursor binds by 8.8 eV and stays, and is assumed to be taken up at every collision, which is an upper limit, as any barrier on its way in is left out. On TiN(100) its bound state already has a bond far longer than in the gas, and so is partly reacted. On Si₃N₄ the precursor is taken up by reacting (RuO₄ → RuO₄*, with new covalent bonds), at about 10^-5 s⁻¹, or at about 10^-3 s⁻¹ if the product of another path (N–H* + RuO₄ → N–RuO₃(OH)*), which can fall back, is used up at once. Its calculated uptake is at least tenfold faster on TiN(100) by all 3 methods."}}, "run_times": {"about": "Measured hours of all the calculations that this pair draws on, most of which other records share. A card is a GPU.", "programs": ["dft", "dft", "PET-MAD-S 1.6.0", "dft-python", "simple-dftd3 1.7"], "r²SCAN+rVV10": {"core_hours": 2856.51}, "rev-vdW-DF2": {"core_hours": 253.7}, "optB88-vdW": {"core_hours": 236.85}, "HSE06-D3(BJ)": {"core_hours": 46.8, "card_hours": 0.15}, "ωB97M-V": {"core_hours": 67.33, "card_hours": 0.11}, "searches, and other runs": {"core_hours": 1056.47, "card_hours": 0.25}}}